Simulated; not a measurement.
{"formula": "BiSc3N2", "space_group": "P6_3/mmc", "property": "electric field gradients and quadrupole couplings", "method": {"name": "r²SCAN", "program": "dft", "known_error": "In our tests on 74 crystals, 83 quadrupole couplings of various elements lay typically 10% from the measured ones, and within 25% four times in five, though small ones can be far off."}, "notes": ["The gradients are for atoms at rest. Vzz is the tensor's principal value of largest size. A coupling is the size of eQVzz/h, for the isotope's tabulated quadrupole moment Q (Stone, IAEA, INDC(NDS)-0833, 2021, and for Bi arXiv:2503.19488). A site's number counts its element's sites in the structure's order. The gradients are calculated with harder PAW data than usual, which can change the gradients at elements other than Bi by about a tenth.", "Spin–orbit coupling is left out, which can move the gradients at and beside Bi. In our tests it moved some heavy elements' by next to nothing, and Bi's in Bi₂Se₃ by over half."], "caution": "Some of these results are doubtful; see the notes after them.", "structure": {"cell": {"a": 3.321, "c": 19.421}, "sites": [["Bi", "2b", 0, 0, 0.25], ["Sc", "2a", 0, 0, 0], ["Sc", "4f", "1/3", "2/3", 0.1237], ["N", "4f", "1/3", "2/3", 0.5686]], "relaxed_in": "r²SCAN", "starting_structure": "a calculated one from the Open Quantum Materials Database"}, "values": {"sites": {"Bi": {"Vzz_1e21_V_per_m2": -62.5, "asymmetry": 0.0, "Vzz_axis": "along c", "isotope": "209Bi", "quadrupole_coupling_size_MHz": 638, "highest_NQR_line_MHz": 106}, "Sc1": {"Vzz_1e21_V_per_m2": 0.35, "asymmetry": 0.0, "isotope": "45Sc", "quadrupole_coupling_size_MHz": 1.87, "highest_NQR_line_MHz": 0.4}, "Sc2": {"Vzz_1e21_V_per_m2": 1.99, "asymmetry": 0.0, "isotope": "45Sc", "quadrupole_coupling_size_MHz": 10.6, "highest_NQR_line_MHz": 2.26}, "N": {"Vzz_1e21_V_per_m2": 0.29, "asymmetry": 0.0, "isotope": "14N", "quadrupole_coupling_size_MHz": 0.145, "highest_NQR_line_MHz": 0.109}}}, "ground_state": {"method": "r²SCAN", "program": "dft", "energy_above_hull_meV_per_atom": 160, "magnetic_order": "none"}, "notes_on_the_results": {"notes": ["By Löwdin's projections, Bi's p orbital along the axis of Vzz holds 1.44 electrons, and the two across it 1.10 each on average. These counts move charge from anions to cations, so they compare only between sites with like neighbours, and to about 0.03 electron. In our tests such counts followed large changes of a gradient, but not always those of about 10%.", "At Sc1, Sc2 and N, a coarser mesh of k-points may change the gradient by up to a quarter, or by 0.04 × 10²¹ V/m² where it is small."]}, "run_times": {"this_property": ["r²SCAN single point with electric field gradients (12 atoms, 1,444 k-points, 800 eV cutoff): 12 s on 16 vCPUs (AMD EPYC).", "r²SCAN single point with electric field gradients (12 atoms, 675 k-points, 800 eV cutoff): 38 s on 4 vCPUs (Intel Xeon).", "r²SCAN single point (12 atoms, 675 k-points): 23 s on 4 vCPUs (Intel Xeon).", "Together these used 7.3 vCPU-minutes."]}}